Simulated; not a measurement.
{"formula": "Hg2BeTe3", "space_group": "Cmc2_1", "property": "point defect", "of": {"defect": "Li on Be's site"}, "method": {"name": "DD-RSH-CAM supercell at one k-point, with the atoms held where r²SCAN+rVV10 left them after a search in PBEsol, and corrected for its size", "program": "VASP 6.6.1, with our DFT code for the band gap and the permittivities, and pydefect 0.10.1 for the correction", "known_error": "Four deep acceptors' levels were 0.4 to 1.2 eV deeper than measured."}, "notes": ["Charges from +1 to −1 were calculated, in a supercell of 48 atoms whose images lie 10.5 Å apart. There, at one mean-value k-point, away from Γ, VASP relaxed eight defect structures with PBEsol, and then, with r²SCAN+rVV10, the best at each charge that the defect held. A relaxation stops, often at its first step in the second functional, once it is predicted to gain under 4 meV more in the first or 8 meV in the second, and that gain is counted. One that runs out of steps may have up to 50 meV left. The size correction (after Kumagai and Oba) uses a static permittivity of 15.8 to 15.9 by axis.", "Only the nearest neighbours are listed, so longer bonds may be left out.", "A shallow level's depth isn't the hybrid's own, since the model takes its mass and permittivity from the study in r²SCAN.", "The remaining notes are on the crystal's structure and ground state.", "Without spin–orbit coupling, a narrow gap in r²SCAN+rVV10 of a compound of Sb, Te, Hg or Tl can be too wide as well as too narrow.", "With spin–orbit coupling a gap in r²SCAN+rVV10 is usually too narrow, so it needn't be nearer the real one than the gap without."], "caution": "Some of these results are doubtful; see the notes after them.", "structure": {"cell": {"a": 13.102, "b": 7.596, "c": 7.195}, "sites": [["Hg", "8b", 0.1584, 0.1696, 0], ["Be", "4a", 0, 0.3459, 0.494], ["Te", "4a", 0, 0.3686, 0.8377], ["Te", "8b", 0.1506, 0.1866, 0.391]], "relaxed_in": "r²SCAN+rVV10", "starting_structure": "a calculated one from the Open Quantum Materials Database"}, "values": {"host_band_gap_eV": 1.43, "stable_charges": [0, -1], "transition_levels": [{"charges": "0/-1", "above_valence_band_eV": 0.02, "below_conduction_band_eV": 1.41, "kind": "shallow acceptor"}]}, "ground_state": {"method": "r²SCAN+rVV10", "program": "our DFT code", "energy_above_hull_meV_per_atom": 13, "magnetic_order": "none"}, "notes_on_the_results": {"notes": ["VASP then ran DD-RSH-CAM on two of the defect's structures and on the perfect cell, with the atoms held. Those are the states that were stable in r²SCAN or might become so, and the hybrid hasn't tested any other charge. The valence-band top is the perfect cell's highest level, moved by r²SCAN's step from its k-point to the true top, and the gap of 1.4 eV is DD-RSH-CAM's by our DFT code. These values leave out spin–orbit coupling, which narrows the ground state's gap by 0.25 eV. DD-RSH-CAM's share of exact exchange falls from 100% at short range to 10% at long range, which is the inverse of the crystal's electronic permittivity, and is half way between at 0.4 Å.", "As the Fermi level rises through the gap, the defect's charge goes from 0 to −1. (0/−1) is shallow: no deeper state of its hole was found, and a hydrogen-like model with a calculated band mass of 0.37 free-electron masses binds it by roughly 0.02 eV. No positive state was found to be stable in the gap.", "Counting from the valence-band top, the study from r²SCAN+rVV10's energies, in HSE06's gap of 1.2 eV, has (0/−1) shallow, about 0.02 eV from the valence-band top by a hydrogen-like model.", "At a charge of −1, it has 4 Te at 2.60 Å, where Be had 4 Te at 2.43 to 2.48 Å.", "In DD-RSH-CAM some of the charge is in a band at a charge of 0, so that state is left out.", "These further numbers aren't settled. A state at a charge of 0 isn't counted, since some of the charge is in a band. If it is counted, then by DD-RSH-CAM's own states, at 0 and −1, (0/−1) lies 0.06 eV above the valence-band top. The energy of so spread a hole depends on the cell. At its one k-point, the perfect crystal's highest filled level lies 0.29 eV below the valence-band top, and the hole gains up to 0.16 eV by exchange with itself."]}, "run_times": {"this_property": ["Our DFT code, r²SCAN DFPT permittivity and Born charges with their ground state (12 atoms, 72 k-points, further k-points of its own for the field's response): 99 s on 16 vCPUs (AMD EPYC).", "Our DFT code, RPA@r²SCAN dielectric matrix at one q-point with its ground state (12 atoms, 2 k-points, 1,493 empty bands, 150 eV screening cutoff): 44 s on 16 vCPUs (AMD EPYC).", "Our DFT code, DD-RSH-CAM single point (12 atoms, 48 k-points): 4.5 min on 16 vCPUs (AMD EPYC).", "Our DFT code, DD-RSH-CAM's screened stand-in single point with band energies (12 atoms, 48 k-points, bands at 1 k-point): 4.2 min on 16 vCPUs (AMD EPYC).", "Our DFT code, r²SCAN single point, 2 runs (12 atoms): 13 s (36 k-points) and 36 s (120 k-points) on 4 vCPUs (AMD EPYC).", "Our DFT code, r²SCAN single point with band energies (12 atoms, 72 k-points, bands at 76 k-points): 22 s on 16 vCPUs (Intel Xeon).", "Our DFT code, r²SCAN single point with band energies, 2 runs (12 atoms, bands at 4 k-points): 16 s (64 k-points) and 22 s (72 k-points) on 4 vCPUs.", "Our DFT code, HSE06 single point with band energies (12 atoms, 48 k-points, bands at 1 k-point): 4.3 min on 16 vCPUs (AMD EPYC).", "Our DFT code, r²SCAN DFPT Γ-point phonons, permittivity and Born charges with their ground state (12 atoms, 72 k-points, further k-points of its own for the field's response): 1.9 min on 16 vCPUs (AMD EPYC).", "pydefect, finite-size charge corrections, 8 runs: 2 to 3 s each on 4 vCPUs, summing to 22 s.", "Its runs, timed or not, include those on the perfect crystal, and the semilocal search for the defect's structures."]}}